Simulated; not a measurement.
{"formula": "LiAlOS", "space_group": "Pmc2_1", "property": "relaxed structure and formation energy", "method": {"name": "r²SCAN", "program": "dft", "known_error": "On compounds other than oxides and halides in our tests, it missed measured formation enthalpies by 0.06 eV per atom and volumes by 1.6% on average. Its competing phases and elements may have used any of our builds. Put on one zero, their energies agreed within 0.13 meV per atom in nine of ten, but about one magnetic run in fifty ended in another state."}, "notes": ["A learned potential took the relaxation's first steps, and DFT finished it. No distortion of lower symmetry was looked for, except any that an order of spins or orbitals brings, so the crystal may be unstable against one.", "The hull is built from a list of measured and predicted phases of these elements, in the same method. Most of those were relaxed by a learned potential and then loosely by DFT, which in a few left the potential's cell as it was.", "The formation energy is relative to bcc Li, fcc Al, O₂ molecules and orthorhombic S₈.", "Our list of phases has no other structure of this formula, so none was compared.", "The gap in r²SCAN is typically 20 to 30% too narrow, by our tests."], "values": {"formation_energy_eV_per_atom": -2.182, "energy_above_hull_meV_per_atom": 71, "cohesive_energy_eV_per_atom": 4.92, "band_gap_eV": 4.57, "gap_is_direct": false, "least_direct_gap_eV": 5.12, "density_g_per_cm3": 2.25, "volume_Å3_per_atom": 15.11, "magnetic_order": "none", "dimensions_of_bonding": 3, "is_polar": true, "nearest_neighbours_Å": {"Al–O": 1.76, "Li–O": 2.13, "Al–S": 2.24}, "neighbours": {"Li": "2 O at 2.13 Å (114° apart) and 3 S (1 at 2.50, 1 at 2.60 and 1 at 2.78 Å) [LiO₂S₃ trigonal bipyramid]", "Al": "2 O at 1.76 and 1.77 Å (117° apart) and 2 S at 2.24 Å [AlO₂S₂ tetrahedron, angles 105 to 117°]", "O": "2 Al at 1.76 and 1.77 Å (122° apart) and 2 Li at 2.13 Å", "S": "2 Al at 2.24 Å (105° apart) and 3 Li (1 at 2.50, 1 at 2.60 and 1 at 2.78 Å)"}, "shortest_distances_of_other_pairs_Å": {"Li–Al": 2.97, "Al–Al": 3.08, "Li–Li": 3.56}, "lowest_mixture_of_other_formulas": [{"formula": "LiAl5O8", "space_group": "P4_332", "share_of_atoms": 0.438, "formation_energy_eV_per_atom": -3.235, "structure_is_from": "the Materials Project"}, {"formula": "Li5AlS4", "space_group": "Pmmn", "share_of_atoms": 0.312, "formation_energy_eV_per_atom": -1.5, "structure_is_by_analogy": true}, {"formula": "LiAlS2", "space_group": "Pna2_1", "share_of_atoms": 0.25, "formation_energy_eV_per_atom": -1.475, "structure_is_from": "the Materials Project"}], "energy_above_that_mixture_meV_per_atom": 71}, "structure": {"cell": {"a": 3.56, "b": 6.443, "c": 5.272}, "sites": [["Li", "2a", 0, 0.2156, 0], ["Al", "2b", 0.5, 0.376, 0.4065], ["O", "2b", 0.5, 0.3867, 0.0718], ["S", "2a", 0, 0.188, 0.5264]], "relaxed_in": "r²SCAN", "before_relaxation": {"source": "a calculated one from the Open Quantum Materials Database", "space_group": "Pmc2_1", "cell": {"a": 3.546, "b": 6.349, "c": 5.285}, "sites": [["Li", "2a", 0, 0.2144, 0], ["Al", "2b", 0.5, 0.3733, 0.4082], ["O", "2b", 0.5, 0.3835, 0.072], ["S", "2a", 0, 0.1827, 0.5322]]}}, "notes_on_the_results": {"notes": ["Through its 2 O and 3 S, Li shares edges with 2 Li and 2 Al, and corners with 4 Li (Li–O/S–Li 114 to 172°) and 6 Al. Through its 2 O and 2 S, Al shares edges with 2 Li, and corners with 6 Li and 4 Al (Al–O/S–Al 105 to 122°).", "No moments survive from a start with parallel spins.", "The band gap is indirect, from a point near k = (0.5, 0.01, 0.42) to Γ. The least direct gap lies at a point near k = (0.5, 0.42, 0.39). Here k is in the reciprocal axes of the conventional cell."]}, "run_times": {"relaxation_and_ground_state": ["The learned potential PET-MAD, first guess at the structure, which DFT may not use (8 atoms): 10 s on 4 vCPUs (AMD EPYC).", "r²SCAN single point, 2 runs (8 atoms): 9 s (320 k-points) and 11 s (90 k-points, spin-polarised) on 4 vCPUs (Intel Xeon).", "r²SCAN relaxation (8 atoms, 90 k-points, 6 steps): 12 s on 4 vCPUs (Intel Xeon).", "r²SCAN single point with band energies, 3 runs (8 atoms, 90 k-points): from 8 s (bands at 32 k-points) to 11 s (bands at 115 k-points) on 4 vCPUs (Intel Xeon), summing to 28 s.", "Together these used 4.7 vCPU-minutes."]}}